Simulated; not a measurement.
{"what": "The passage of one Li atom through monolayer 1H-MoSe₂ with a vacancy of one Mo and three of its Se neighbours (cut from the upper face).", "series": ["Metals through monolayer 1H-MoSe₂ with a vacancy of one Mo and three of its Se neighbours (cut from the upper face) (the metal changes)", "Li through openings in monolayer 1H-MoSe₂ (the opening changes)"], "method": "Plane-wave PAW DFT in our DFT code, with a smooth cutoff about 450 eV, Gaussian smearing of 0.01 eV, a dipole correction and a search for lower electronic states at each minimum and top. Structures, and every value that names no other method, are from r²SCAN+rVV10 on Γ alone, at its own lattice constant. The values of HSE06+rVV10, rev-vdW-DF2, RPBE are single points at those structures, and not their own minima or saddles. HSE06's rVV10 has our DFT code's own fitted damping. RPBE has no dispersion. Each value under energies includes the change that r²SCAN+rVV10 gave on a Γ-centred 3×3 k-mesh. The periodic cell is neutral, with one guest, and the sheet free-standing, with no substrate, metal film or field. Energies are static, with no zero-point or thermal terms, and with collinear spin and no spin–orbit coupling.", "search": "The learned potential PET-MAD-S 1.6 proposed the structures: it dropped the atom on up to ten spots of each face (or of one, where they're alike) and put it at 16 random places in the sheet, all within 2.5 Å of the defect's middle, and relaxed 10 ways through, of which 2 had their minima relaxed in DFT. The minima and tops given here were then relaxed in r²SCAN+rVV10, with every atom free and the cell fixed, the tops by a climbing elastic band. The atom was also dropped into the widest channel in r²SCAN+rVV10 itself. The path is the lowest over all those hops, which may be joined through copies by symmetry. Hops that looked far lower than the highest weren't climbed. No path was tried on which the atom stays behind in place of one of the sheet's, so a lower route may exist. The landings and the path were chosen on the coarser k-mesh. In choosing the deepest minimum, one more within 0.15 eV of the lowest was also compared on the finer one.", "lab_check": "The barriers are unchecked, as we found no measured one for a metal's passage through a known opening. Against related measurements, mostly on supported sheets or bulk crystals, r²SCAN+rVV10 missed two of our marks. Taking a top under the free atom's energy plus 0.3 eV as passable, it gave 4 of 5 reported outcomes (3 of them inferred with DFT's help), but not the only one that was blocked, Au at bilayer silica. For K on graphene it gave a binding 46% (0.46 eV) stronger, and a height just over 7% lower, than those on graphite, against marks of 25% and 7%. It met our marks on 6 bond lengths in graphene's holes (1.2% off on average; 4 are EXAFS fits of N-doped carbon powders) and on adatoms' sites and magnetism (5 of 6 right, but not Co's site).", "known_errors": "The search can miss a lower path or minimum. A second one, with other random starts and twice the effort, moved 5 of 58 random cases' barriers by over 0.1 eV: one down by 0.4 eV (53%), and four up by 8 to 14%. Another learned potential led DFT to a barrier over 0.1 eV lower in 2 of 27 (by 4 to 5%), and to such a deeper minimum in 1 of 28 (by 7% of its binding). Cells about twice as large moved 10 barriers by 0.05 eV on average (1.5% of their mean, but 45% of the smallest), and their binding energies by up to 7%, though the cases that depend most on the k-mesh weren't among them. In 4 cases VASP, on the same structures, differed by up to 0.02 eV in the barrier (at most 8%) and up to 0.13 eV in the binding energy (29% of that one).", "definitions": "A minimum counts if the guest has pulled none of the sheet's atoms from its place and lies within 3.3 Å of the defect's axis, or else only where no other was found. A landing is the lowest such one that an atom dropped from that side relaxed into, which can lie within the sheet, or at which the proposed paths stopped at over 2.2 Å from the middle on that side, if the way from there has the same top. A barrier is the path's top over that landing, so it leaves out the energy to get away again afterwards. The binding energy is the free atom's and the empty sheet's, less that of the deepest minimum that counts, which needn't lie on the path. A height is over the sheet's middle plane, as that lies about the atom. The solid metal is bcc Li.", "empty_sheet": {"cell": "Mo26Se51", "unstrained_lattice_constant_A": 3.304, "faces_are_alike": false, "widest_straight_channel_radius_to_the_nuclei_A": 1.8, "cell_moment_muB": {"r²SCAN+rVV10": 0.0, "HSE06+rVV10": 0.0, "rev-vdW-DF2": 0.0, "RPBE": 0.0}, "highest_filled_and_lowest_empty_level_from_the_upper_vacuum_eV": {"r²SCAN+rVV10": [-5.38, -4.5], "HSE06+rVV10": [-5.7, -4.41]}, "about": "This is the lowest form that was found from starts near the plain cut. One whose atoms have hopped to other sites could be lower.", "largest_move_as_the_opening_relaxed_A": 2.61, "rebuilt": "Its lowest form that was found, which is used here, has moved one Se from a height of -1.7 to 0.9 Å."}, "free_atom_moment_muB": {"r²SCAN+rVV10": 1.0, "HSE06+rVV10": 1.0, "rev-vdW-DF2": 1.0, "RPBE": 1.0}, "outcome": "In r²SCAN+rVV10 the opening holds the atom 1.1 eV more tightly than the perfect sheet does, so getting away costs more than passing.", "energies": {"barrier_from_above_eV": {"r²SCAN+rVV10": 0.26, "HSE06+rVV10": 0.28, "rev-vdW-DF2": 0.25, "RPBE": 0.2}, "barrier_from_below_eV": {"r²SCAN+rVV10": 0.16, "HSE06+rVV10": 0.12, "rev-vdW-DF2": 0.14, "RPBE": 0.07}, "binding_energy_eV": {"r²SCAN+rVV10": 2.75, "HSE06+rVV10": 2.91, "rev-vdW-DF2": 2.59, "RPBE": 2.39}, "top_over_the_free_atom_eV": {"r²SCAN+rVV10": -2.49, "HSE06+rVV10": -2.63, "rev-vdW-DF2": -2.33, "RPBE": -2.2}, "deepest_minimum_over_the_solid_metal_eV": {"r²SCAN+rVV10": -1.13}, "top_over_the_solid_metal_eV": {"r²SCAN+rVV10": -0.87}, "deepest_minimum_over_an_adatom_on_the_perfect_sheet_eV": {"r²SCAN+rVV10": -1.15, "HSE06+rVV10": -1.28, "rev-vdW-DF2": -1.18, "RPBE": -1.31}, "top_over_an_adatom_on_the_perfect_sheet_eV": {"r²SCAN+rVV10": -0.89, "HSE06+rVV10": -1.0, "rev-vdW-DF2": -0.93, "RPBE": -1.11}}, "agreement": {"barrier_from_above": "The 4 functionals span 0.08 eV (31% of r²SCAN+rVV10's value), and agree on the sign.", "binding_energy": "The 4 functionals span 0.52 eV (19% of r²SCAN+rVV10's value), and agree on the sign.", "top_over_the_free_atom": "The 4 functionals span 0.43 eV (17% of r²SCAN+rVV10's value), and agree on the sign."}, "rates": {"about": "log₁₀ of the passages a second of an atom at the upper landing, by Arrhenius's law with an assumed, and not calculated, attempt frequency of 10¹³ per second. It leaves out getting away on the far side, and the atom's leaving by easier ways.", "at_100_C": {"r²SCAN+rVV10": 9.5, "HSE06+rVV10": 9.2, "rev-vdW-DF2": 9.6, "RPBE": 10.3, "spread_in_decades": 1.1}, "at_400_C": {"r²SCAN+rVV10": 11.1, "HSE06+rVV10": 10.9, "rev-vdW-DF2": 11.1, "RPBE": 11.5, "spread_in_decades": 0.6}}, "landing_from_above": {"height_A": 0.74, "nearest_neighbours_A": {"Se": [2.44, 2.65], "Mo": [2.8, 3.02]}, "guest_hirshfeld_moment_muB": 0.02, "guest_bader_charge_e": 0.88, "largest_move_of_a_sheet_atom_A": 0.41, "cell_moment_muB": {"r²SCAN+rVV10": 1.0, "HSE06+rVV10": 1.0, "rev-vdW-DF2": 1.0, "RPBE": 1.0}, "highest_filled_and_lowest_empty_level_from_the_upper_vacuum_eV": {"r²SCAN+rVV10": [-5.06, -4.7], "HSE06+rVV10": [-5.35, -4.59]}}, "landing_from_below": {"height_A": -1.98, "nearest_neighbours_A": {"Se": [2.48, 2.58], "Mo": [2.96]}, "guest_hirshfeld_moment_muB": 0.01, "guest_bader_charge_e": 0.9, "largest_move_of_a_sheet_atom_A": 0.47, "cell_moment_muB": {"r²SCAN+rVV10": 1.0, "HSE06+rVV10": 1.0, "rev-vdW-DF2": 1.0, "RPBE": 1.0}, "highest_filled_and_lowest_empty_level_from_the_upper_vacuum_eV": {"r²SCAN+rVV10": [-5.14, -4.72], "HSE06+rVV10": [-5.48, -4.61]}}, "top_of_the_path": {"height_A": -0.76, "nearest_neighbours_A": {"Se": [2.36, 2.37, 2.38]}, "guest_hirshfeld_moment_muB": 0.02, "guest_bader_charge_e": 0.86, "largest_move_of_a_sheet_atom_A": 0.56, "cell_moment_muB": {"r²SCAN+rVV10": 1.0, "HSE06+rVV10": 1.0, "rev-vdW-DF2": 1.0, "RPBE": 1.0}, "highest_filled_and_lowest_empty_level_from_the_upper_vacuum_eV": {"r²SCAN+rVV10": [-5.28, -4.89], "HSE06+rVV10": [-5.57, -4.76]}, "energy_of_bending_the_sheet_alone_eV": 0.63}, "path": {"about": "From above to below, in r²SCAN+rVV10, without the finer mesh. Energies count from the landing from above, and the images' include the smearing's entropy.", "steps": [{"minimum_eV": 0.0, "height_A": 0.74, "nearest_neighbours_A": {"Se": [2.44, 2.65], "Mo": [2.8, 3.02]}}, {"hop": "climbed", "top_eV": 0.27, "images_height_A": [0.74, 0.34, -0.13, -0.76, -1.41, -1.97], "images_eV": [0.0, 0.04, 0.17, 0.27, 0.2, 0.1], "images_cell_moment_muB": [1.0, 1.0, 1.0, 1.0, 1.0, 1.0]}, {"minimum_eV": 0.1, "height_A": -1.98, "nearest_neighbours_A": {"Se": [2.48, 2.58], "Mo": [2.96]}}], "crosses_this_far_from_the_axis_A": 0.1, "higher_paths_tops_eV": [0.44]}, "structures": {"about": "Cartesian positions in Å, from r²SCAN+rVV10, of the guest and of 24 of the sheet's atoms about its way.", "cell": [[14.866, 8.583, 0.0], [-14.866, 8.583, 0.0], [0.0, 0.0, 17.0]], "empty": ["Mo 3.38 0.04 -0.09", "Se 4.93 -0.96 1.61", "Se 4.98 -0.91 -1.74", "Se -3.30 1.85 1.64", "Se -3.29 1.95 -1.73", "Se 1.49 -0.78 -1.33", "Mo -1.69 2.83 -0.02", "Se 0.00 1.38 0.90", "Se -1.67 4.69 1.64", "Se -1.63 4.73 -1.67", "Mo 1.69 2.83 -0.02", "Se 3.30 1.85 1.64", "Se 3.29 1.95 -1.73", "Se 1.67 4.68 1.64", "Se 1.63 4.73 -1.67", "Mo -1.67 -2.89 -0.21", "Se 0.00 -3.60 1.54", "Se 0.00 -3.84 -1.81", "Mo 1.67 -2.88 -0.21", "Se -3.24 -3.75 1.56", "Se -4.93 -0.96 1.61", "Se -4.98 -0.91 -1.74", "Mo -3.38 0.04 -0.09", "Se -1.49 -0.77 -1.32"], "landing_from_above": ["Li -0.25 -0.80 0.81", "Mo 3.37 0.04 -0.05", "Se 4.93 -0.97 1.63", "Se 4.95 -0.91 -1.72", "Se -3.29 1.78 1.61", "Se -3.22 1.94 -1.69", "Se 1.42 -0.74 -1.24", "Mo -1.66 2.90 0.04", "Se 0.00 1.59 1.24", "Se -1.68 4.74 1.68", "Se -1.61 4.74 -1.67", "Mo 1.71 2.85 0.03", "Se 3.33 1.86 1.67", "Se 3.27 1.94 -1.69", "Se 1.69 4.73 1.67", "Se 1.63 4.73 -1.65", "Mo -1.72 -2.93 -0.24", "Se -0.02 -3.56 1.54", "Se 0.01 -3.84 -1.83", "Mo 1.69 -2.89 -0.19", "Se -3.28 -3.76 1.54", "Se -4.92 -1.00 1.59", "Se -5.00 -0.93 -1.77", "Mo -3.37 -0.06 -0.14", "Se -1.59 -0.85 -1.57"], "landing_from_below": ["Li -0.27 1.09 -1.86", "Mo 3.37 0.05 -0.06", "Se 4.93 -0.97 1.63", "Se 4.96 -0.91 -1.72", "Se -3.26 1.77 1.58", "Se -3.17 1.96 -1.71", "Se 1.42 -0.75 -1.23", "Mo -1.59 2.92 0.05", "Se -0.03 1.42 1.08", "Se -1.66 4.75 1.70", "Se -1.60 4.78 -1.65", "Mo 1.66 2.83 0.01", "Se 3.29 1.85 1.67", "Se 3.25 1.95 -1.70", "Se 1.67 4.70 1.66", "Se 1.61 4.74 -1.64", "Mo -1.70 -2.89 -0.25", "Se -0.03 -3.59 1.51", "Se 0.01 -3.85 -1.83", "Mo 1.67 -2.89 -0.21", "Se -3.26 -3.73 1.54", "Se -4.90 -0.98 1.57", "Se -5.03 -0.95 -1.79", "Mo -3.38 -0.05 -0.19", "Se -1.69 -0.94 -1.72"], "top_of_the_path": ["Li -0.05 0.43 -0.66", "Mo 3.36 -0.02 -0.14", "Se 4.91 -0.97 1.59", "Se 5.01 -0.92 -1.76", "Se -3.28 1.78 1.61", "Se -3.18 1.98 -1.67", "Se 1.65 -0.89 -1.64", "Mo -1.60 2.93 0.09", "Se 0.00 1.62 1.40", "Se -1.68 4.76 1.73", "Se -1.59 4.76 -1.63", "Mo 1.63 2.91 0.07", "Se 3.29 1.80 1.62", "Se 3.20 1.98 -1.68", "Se 1.68 4.75 1.72", "Se 1.60 4.75 -1.63", "Mo -1.72 -2.90 -0.27", "Se -0.01 -3.56 1.47", "Se 0.00 -3.86 -1.85", "Mo 1.71 -2.90 -0.25", "Se -3.26 -3.74 1.54", "Se -4.91 -0.99 1.58", "Se -5.03 -0.94 -1.78", "Mo -3.38 -0.05 -0.17", "Se -1.69 -0.93 -1.71"]}, "run_times": ["relaxation with r²SCAN+rVV10 in our DFT code (3 atoms): 7 s on 8 vCPUs (AMD EPYC).", "starting structures, relaxed by the learned potential PET-MAD-S 1.6 (77 atoms): 65 s on 4 vCPUs (AMD EPYC).", "r²SCAN+rVV10 relaxations in our DFT code, with searches for lower electronic states, 38 runs (77 to 78 atoms): 201 to 1,455 s each on 16 vCPUs (AMD EPYC, Intel Xeon).", "a search for resting places and paths, by the learned potential PET-MAD-S 1.6 (78 atoms): 476 s on 8 vCPUs (Intel Xeon).", "r²SCAN+rVV10 climbing elastic band in our DFT code, with a search for lower electronic states at its top, 4 runs (78 atoms): 1,486 to 1,891 s each on 16 vCPUs (AMD EPYC).", "single points in our DFT code, with searches for lower electronic states, by r²SCAN+rVV10, rev-vdW-DF2, RPBE, 6 runs (1 to 78 atoms): 48 to 1,511 s each on 16 vCPUs (AMD EPYC).", "HSE06+rVV10 single point in our DFT code, started from r²SCAN+rVV10's, with searches for lower electronic states, 5 runs (1 to 78 atoms): 12 to 182 s each on one H200.", "single points in our DFT code, with searches for lower electronic states, by r²SCAN+rVV10 (77 atoms): 1,047 s on 16 vCPUs (AMD EPYC).", "r²SCAN+rVV10 relaxation of the solid metal in our DFT code (1 atoms): 15 s on 8 vCPUs (AMD EPYC)."]}